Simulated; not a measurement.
{"formula": "Ti3Pt4As4", "space_group": "I-42m", "property": "band gap", "method": {"name": "HSE06, without phonons or spin–orbit coupling, but for the values that name the coupling", "program": "dft", "known_error": "In our tests on nine compounds of Pd, Pt or Ir without moments, none an oxide, fluoride or chloride, HSE06 missed the measured gap by 0.3 eV on average, either way."}, "notes": ["The change that spin–orbit coupling makes to the gap is from HSE06 made self-consistent with it.", "Coordinates of k are in the reciprocal axes of the conventional cell."], "values": {"band_gap_eV": 1.39, "gap_type": "indirect", "valence_top_at": "Γ", "conduction_bottom_at": "zone-boundary point k = (0, 0, 1)", "least_direct_gap_eV": 1.64, "least_direct_gap_at": "Γ", "band_gap_with_spin_orbit_eV": 1.27, "least_direct_gap_with_spin_orbit_eV": 1.52}, "structure": {"cell": {"a": 5.975, "c": 11.645}, "sites": [["Ti", "2a", 0, 0, 0], ["Ti", "4d", 0, 0.5, 0.25], ["Pt", "8i", 0.2378, 0.2378, 0.1302], ["As", "4c", 0, 0.5, 0], ["As", "4e", 0, 0, 0.2624]], "relaxed_in": "r²SCAN", "starting_structure": "a calculated one from the Open Quantum Materials Database"}, "ground_state": {"method": "r²SCAN", "program": "dft", "energy_above_hull_meV_per_atom": 46, "band_gap_eV": 0.96, "band_gap_with_spin_orbit_eV": 0.85, "magnetic_order": "none"}, "run_times": {"this_property": ["HSE06 single point with band energies (11 atoms, 75 k-points, bands at 7 k-points): 40 s on 16 vCPUs (AMD EPYC).", "HSE06 single point (11 atoms, 16 k-points): 12 s on 16 vCPUs (AMD EPYC).", "HSE06+SOC single point (11 atoms, 16 k-points): 70 s on 16 vCPUs (AMD EPYC).", "Together these used 33 vCPU-minutes."]}}